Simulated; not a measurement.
{"formula": "Pd5Cu2Au", "space_group": "Immm", "property": "optical response and colour of a metal", "method": {"name": "r²SCAN", "program": "dft", "known_error": "In our tests on 21 metals, its reflectance near 633 nm missed the measured one by 4 percentage points in the median, but by 19 to 28 in copper, TiN and AuAl₂, and in an earlier test by 38 in VN."}, "notes": ["The spectrum is that of independent particles, without local fields or spin–orbit coupling. The free electrons' damping isn't calculated, but taken as 0.1 eV. The transitions between bands are smeared by 0.1 eV, and their lifetimes, which would smooth peaks and dips, are left out.", "A reflectance is a flat surface's at normal incidence, and the colour is that of its mirror reflection in daylight. They and ε are means over polarisations. The film is free-standing and has that mean ε, and the sunlight is AM1.5G. The sphere is far smaller than the wavelength, and a value for a range is a mean over photon energy.", "r²SCAN puts the filled d bands of Cu too high, so any transitions from them begin too low, in a true metal by some tenths of an eV.", "The lowest plasmon is taken as the first energy at which ε₁ rises through zero with an ε₂ under 2, or under 5 if that zero is sharp. The strongest peak of energy loss can lie far higher. Over 8 eV ε₁ often grazes zero, so the plasmon can be many eV wide, and another zero could have counted. Its energy hasn't been tested against measurement."], "structure": {"cell": {"a": 2.709, "b": 8.454, "c": 10.183}, "sites": [["Pd", "2a", 0, 0, 0], ["Pd", "8l", 0, 0.2662, 0.367], ["Cu", "4i", 0, 0, 0.2533], ["Au", "2d", 0.5, 0, 0.5]], "relaxed_in": "r²SCAN", "starting_structure": "a calculated one from the Alexandria database"}, "values": {"unscreened_plasma_energy_of_free_electrons_eV": 4.46, "least_unscreened_plasma_energy_over_polarisations_eV": 3.63, "polarisation_of_plasmon_and_onset": "along a", "lowest_plasmon_eV": 22.34, "interband_onset_eV": null, "reflectance_percent": {"450 nm": 59, "550 nm": 64, "633 nm": 64, "650 nm": 65}, "permittivity_at_633_nm": {"ε1": -9.4, "ε2": 21}, "interband_ε2": {"0.5 eV": 96, "0.75 eV": 55, "1 eV": 44, "1.25 eV": 33, "1.5 eV": 27, "2 eV": 20, "3 eV": 10, "5 eV": 5.1}, "plasmonic_quality_−ε1/ε2_at_633_nm": 0.45, "colour_CIELAB": {"L*": 84, "a*": -1, "b*": 4, "C*": 4}, "sunlight_absorbed_by_an_opaque_piece_percent": 32, "daylight_through_a_10_nm_film_percent": 23, "width_of_hyperbolic_range_eV": 0.0, "absorption_of_a_small_sphere_in_water_um2_per_um3": {"400 to 700 nm": 18, "700 to 1350 nm": 4.1}, "mean_interband_ε2_from_800_to_2500_nm": 47}, "ground_state": {"method": "r²SCAN", "program": "dft", "energy_above_hull_meV_per_atom": 62, "magnetic_order": "none"}, "notes_on_the_results": {"notes": ["The free electrons' plasma energy is 4.46 eV (5.6 along a, 3.8 along b and 3.6 along c). The plasmon is given for light polarised along a, where the crystal conducts best. That polarisation's ε₁ first rises through zero at 7.38 eV, but with an ε₂ of 2.7 that is too damped to count as a plasmon. With such a loss a zero counts only if its width is under a fifth of its energy, and this one's width is 5.18 eV. The lowest zero that is sharp, or has little loss, is the plasmon at 22.34 eV.", "For light polarised along a, the ε₂ of the transitions between bands is already over 1 at 0.3 eV, the lowest energy that is looked at, so no onset is given. A clear window, in which it stays under 1 just above the plasmon, is looked for only where the plasmon lies under 5 eV.", "At 633 nm, depending on the polarisation, it reflects 64% along a, 65% along b and 63% along c, a contrast of 2 points.", "The absorption of a small sphere of it in water has no strong, clear peak between 0.5 and 5 eV, but rises to 93 μm² per μm³ by 5 eV. The sphere's plasmon needs ε₁ near −3.5 and a small ε₂.", "From 6.89 eV to 7.37 eV, ε₁ is negative for one polarisation and positive for another. But to count as hyperbolic it has to be larger in size than ε₂ in both, and no such range is 0.05 eV wide. Within that stretch it comes nearest at 7.07 eV, where ε is −0.15 + 2.9i along a, 0.19 + 2.8i along b and −0.19 + 2.7i along c."]}, "run_times": {"this_property": ["r²SCAN single point with independent-particle optics (8 atoms, 576 k-points, 288-point k-mesh for the optics, 138 bands, k·p interpolation between the k-points): 1.8 min on 4 vCPUs (Intel Xeon)."]}}